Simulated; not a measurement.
{"formula": "HgP", "space_group": "R-3m", "property": "effective masses", "method": {"name": "r²SCAN+rVV10 without spin–orbit coupling or phonons, as the bare bands' conductivity masses, averaged over each edge's carriers at 300 K", "program": "The DFT code and BoltzTraP2 26.3.1", "known_error": "In our tests against HSE06 with spin–orbit coupling, r²SCAN's mean masses were 8% off for the electrons of 12 semiconductors and 13% off for the holes of nine, which were mostly too light."}, "notes": ["A carrier's mass is the harmonic mean over directions.", "The distance to the next band is the least at one k-point, among the states within 0.1 eV of the edge.", "Spin–orbit coupling on its heavy atoms can change the masses markedly.", "Coordinates of k are in the reciprocal axes of the conventional cell."], "caution": "The crystal's structure or ground state is in some doubt; see the notes after the results.", "structure": {"cell": {"a": 3.27, "c": 29.847}, "sites": [["Hg", "6c", 0, 0, 0.1189], ["P", "6c", 0, 0, 0.3128]], "relaxed_in": "r²SCAN+rVV10", "starting_structure": "a calculated one from the Alexandria database"}, "values": {"electron_mass_mₑ": 0.12, "electron_masses_by_direction_mₑ": {"in the ab plane": 0.1, "along c": 0.22}, "electron_density_of_states_mass_mₑ": 0.55, "effective_density_of_conduction_states_at_300_K_per_cm3": 1e+19, "conduction_bottom_at": "near k = (0, 0.48, 1.47)", "distance_to_the_next_conduction_band_eV": 0.26, "hole_mass_mₑ": 0.29, "hole_mass_within_layers_mₑ": 0.29, "hole_density_of_states_mass_mₑ": 1.1, "effective_density_of_valence_states_at_300_K_per_cm3": 2.7e+19, "valence_top_at": "near k = (0.3, 0.3, 1.5)", "distance_to_the_next_valence_band_eV": 0.61}, "ground_state": {"method": "r²SCAN+rVV10", "program": "dft", "energy_above_hull_meV_per_atom": 26, "magnetic_order": "none"}, "notes_on_the_results": {"notes": ["The remaining notes are on the crystal's structure and ground state.", "In r²SCAN+rVV10, a gap as narrow as this crystal's is often half the real one, or less."]}, "run_times": {"this_property": ["r²SCAN+rVV10 single point with band energies, 6 runs (4 atoms, 338 k-points): from 3 s (bands at 72 k-points) to 8 s (bands at 320 k-points) on 4 vCPUs (AMD EPYC), summing to 31 s.", "BoltzTraP2, band interpolation and Boltzmann transport (4 atoms, 3 bands, 566 irreducible k-points): 6 s on 4 vCPUs (AMD EPYC).", "Together these used 2.5 vCPU-minutes."]}}